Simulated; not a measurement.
{"formula": "Si(NH3)2F4·2NH3", "space_group": "Cmce", "property": "orbital make-up of the electronic states", "method": {"name": "r²SCAN+rVV10, with Löwdin's projections of the states", "program": "our DFT code", "known_error": "In our tests on 61 crystals, our DFT code and VASP agreed within 0.05 eV on a centre and 1 point on a share nine times in ten, but another choice of orbitals often changes a share by 10 to 60% of itself, and typically moves a centre by 0.1 eV, or by 0.3 for an early metal's d and 0.7 for a metal's p."}, "notes": ["Our DFT code projects the states on free atoms' orbitals, made orthogonal by Löwdin's method, and our own script averages over energy, so counts and shares are approximate.", "A shell's centre is the mean energy of the middle 80% of its filled states, over all its element's atoms, and its marks are the means around their 10% and 90% points. Its count includes its share of the bonds, so a formally empty shell has one too.", "What a shell has below the lowest energy that is counted, as in the 2s bands of N, O and F, is left out, so its count can be short.", "Energies are from the valence-band top, and states are counted down to −12 eV. A shell may have gaps between its marks, so its centre is a mean and needn't be a level. Weight in a distant band can pull a mark far out, and the centre too.", "The shares of the highest filled and the lowest empty state are means over any states that are degenerate with them. Those within 0.3 eV can differ, since a flatter band nearby can outweigh that state.", "The remaining notes are on the crystal's structure and ground state.", "In a crystal of molecules, the gap in r²SCAN+rVV10 was typically 35 to 45% narrower than by G₀W₀ in our tests."], "caution": "Some of these results are doubtful; see the notes after them.", "values": {"filled_shells": {"Si 3p": {"electrons_per_atom": 0.8, "centre_eV": -5.48, "lower_mark_eV": -6.6, "upper_mark_eV": -3.9}, "N 2p": {"electrons_per_atom": 4.3, "centre_eV": -4.24, "lower_mark_eV": -6.6, "upper_mark_eV": -0.1}, "H 1s": {"electrons_per_atom": 0.5, "centre_eV": -5.58, "lower_mark_eV": -6.7, "upper_mark_eV": -4.1}, "F 2p": {"electrons_per_atom": 5.7, "centre_eV": -3.55, "lower_mark_eV": -6.3, "upper_mark_eV": -2.1}}, "shares_within_0.3_eV_of_the_valence_band_top_percent": {"N 2p": 87, "F 2p": 3, "H 1s": 2, "the rest": 8}, "shares_within_0.3_eV_of_the_conduction_band_bottom_percent": {"H 1s": 53, "N 2p": 1, "Si 3p": 1, "the rest": 44}, "shares_of_the_highest_filled_state_percent": {"N 2p": 86, "F 2p": 3, "H 1s": 2, "the rest": 9}, "shares_of_the_lowest_empty_state_percent": {"H 1s": 54, "N 2p": 1, "the rest": 45}}, "structure": {"cell": {"a": 6.957, "b": 8.023, "c": 12.805}, "sites": [["Si", "4a", 0, 0, 0], ["N", "8f", 0, 0.1062, 0.3049], ["N", "8f", 0, 0.1885, 0.0876], ["H", "8f", 0, 0.1536, 0.167], ["H", "8f", 0, 0.2168, 0.3435], ["H", "16g", 0.1171, 0.0423, 0.3304], ["H", "16g", 0.1177, 0.2379, 0.5757], ["F", "16g", 0.172, 0.087, 0.9238]], "relaxed_in": "r²SCAN+rVV10", "starting_structure": "a calculated one from the Materials Project"}, "ground_state": {"method": "r²SCAN+rVV10", "program": "our DFT code", "energy_above_hull_meV_per_atom": 0, "magnetic_order": "none"}, "notes_on_the_results": {"notes": ["The rest of the states lies in shells that aren't named, such as most elements' outer s, or in no orbital, as between the atoms. At the conduction-band bottom it is so large that the named shells are a poor description."]}, "run_times": {"this_property": ["Our DFT code, r²SCAN+rVV10 single point with density of states (42 atoms, 75 k-points, 605-point k-mesh for the density of states): 46 s on 16 vCPUs (Intel Xeon)."]}}